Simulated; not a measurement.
{"formula": "Sc2MgZr", "space_group": "P4mm", "property": "relaxed structure and formation energy", "method": {"name": "r²SCAN", "program": "dft", "known_error": "On alloys and other crystals with few anions or none in our tests, it missed measured formation enthalpies by 0.05 eV per atom and volumes by 1.5% on average. Its competing phases and elements may have used any of our builds. Put on one zero, their energies agreed within 0.13 meV per atom in nine of ten, but about one magnetic run in fifty ended in another state."}, "notes": ["A learned potential took the relaxation's first steps, and DFT finished it. No distortion of lower symmetry was looked for, except any that an order of spins or orbitals brings, so the crystal may be unstable against one.", "The hull is built from a list of measured and predicted phases of these elements, in the same method. Most of those were relaxed by a learned potential and then loosely by DFT, which in a few left the potential's cell as it was.", "In our tests the cohesive energies of 22 transition metals missed by 0.4 eV per atom on average, and a compound carries its elements' errors in proportion.", "The states at the Fermi level are averaged over about 0.1 eV.", "A label such as Sc1 counts that element's sites, in the structure's order.", "The formation energy is relative to hcp Sc (ferromagnetic in r²SCAN, unlike the real metal; the moments lower that metal by about 40 meV per Sc atom), hcp Mg and ω-Zr (lower in r²SCAN than its usual form).", "r²SCAN can give a metal moments that are too large, or that the real one lacks, and can choose the wrong order."], "caution": "Some of these results are doubtful; see the notes after them.", "structure": {"cell": {"a": 3.284, "c": 8.82}, "sites": [["Sc", "1a", 0, 0, 0], ["Sc", "1b", 0.5, 0.5, 0.26], ["Mg", "1a", 0, 0, 0.5113], ["Zr", "1b", 0.5, 0.5, 0.7598]], "relaxed_in": "r²SCAN", "before_relaxation": {"source": "a calculated one from the Alexandria database", "space_group": "P4mm", "cell": {"a": 3.223, "c": 9.056}, "sites": [["Sc", "1a", 0, 0, 0], ["Sc", "1b", 0.5, 0.5, 0.264], ["Mg", "1a", 0, 0, 0.5132], ["Zr", "1b", 0.5, 0.5, 0.7625]]}}, "values": {"formation_energy_eV_per_atom": 0.019, "energy_above_hull_meV_per_atom": 51, "cohesive_energy_eV_per_atom": 3.85, "band_gap_eV": 0.0, "states_at_fermi_level_per_eV_per_atom": 0.53, "unenhanced_sommerfeld_coefficient_mJ_per_K2_per_mol_of_atoms": 1.25, "density_g_per_cm3": 3.59, "volume_Å3_per_atom": 23.78, "magnetic_order": "antiferromagnetic", "kind_of_order_is_decided_in_this_method": true, "net_moment_μB_per_formula_unit": 0.0, "dimensions_of_bonding": 3, "is_polar": true, "nearest_neighbours_Å": {"Sc–Zr": 3.14, "Mg–Zr": 3.19, "Sc–Mg": 3.21}, "neighbours": {"Sc1": "4 Zr at 3.14 Å and 8 Sc (4 at 3.26 and 4 at 3.28 Å) [cuboctahedron]", "Sc2": "4 Mg at 3.21 Å and 8 Sc (4 at 3.26 and 4 at 3.28 Å) [cuboctahedron]", "Mg": "4 Zr at 3.19 Å, 4 Sc at 3.21 Å and 4 Mg at 3.28 Å [cuboctahedron]", "Zr": "4 Sc at 3.14 Å, 4 Mg at 3.19 Å and 4 Zr at 3.28 Å [cuboctahedron]"}, "lowest_mixture_of_other_formulas": [{"formula": "ScMg2Zr", "space_group": "P4mm", "share_of_atoms": 0.5, "formation_energy_eV_per_atom": -0.057, "structure_is_from": "Alexandria"}, {"formula": "Sc", "share_of_atoms": 0.359}, {"formula": "ScZr8", "space_group": "P6/mmm", "share_of_atoms": 0.141, "formation_energy_eV_per_atom": -0.02, "structure_is_by_analogy": true}], "energy_above_that_mixture_meV_per_atom": 50}, "notes_on_the_results": {"notes": ["The crystal lies 51 meV per atom above another structure of this formula, one from OQMD in space group P4/mmm. That structure has a formation energy of −0.032 eV per atom and 23.8 Å³ per atom, and is listed with 4 atoms in its primitive cell. On its own mesh of k-points, that structure's gap is zero in r²SCAN."]}, "run_times": {"relaxation_and_ground_state": ["The learned potential PET-MAD, first guess at the structure, which DFT may not use (4 atoms): 11 s on 4 vCPUs (AMD EPYC).", "r²SCAN single point, 7 runs: from 7 s (4 atoms, 432 k-points, light settings) to 65 s (8 atoms, 288 k-points, spin-polarised, light settings) on 4 vCPUs (Intel Xeon), summing to 2.9 min.", "r²SCAN single point, 4 runs (spin-polarised): from 20 s (8 atoms, 1,156 k-points) to 51 s (16 atoms, 108 k-points, light settings) on 16 vCPUs, summing to 2.4 min.", "r²SCAN relaxation (4 atoms, 384 k-points, spin-polarised, 6 steps): 24 s on 4 vCPUs (AMD EPYC).", "r²SCAN relaxation, 2 runs (4 atoms, spin-polarised, 5 steps): 14 s (2,250 k-points) and 50 s (2,312 k-points) on 16 vCPUs.", "r²SCAN single point, 3 runs (8 atoms, spin-polarised, light settings): from 45 s to 6.5 min (both of those: 216 k-points) on 4 vCPUs (Intel Xeon), summing to 8.2 min.", "r²SCAN single point with band energies (8 atoms, 1,156 k-points, bands at 141 k-points, spin-polarised): 16 s on 16 vCPUs (AMD EPYC).", "Together these used 1.8 vCPU-hours."]}}